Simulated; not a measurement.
{"formula": "C5H16CdCl2O9P2", "space_group": "P-1", "property": "band gap under pressure", "method": {"name": "r²SCAN+rVV10, from cells of slightly less and more volume with the shape and atoms relaxed, at 0 K", "program": "dft", "known_error": "In our tests of r²SCAN on nine mostly stiff crystals without moments, the gap's dE/d ln V was on average 1.0 eV from the measured one and its dE/dP 7 meV per GPa, though a soft crystal's error per GPa can be many times that."}, "notes": ["Its molecules, chains or layers are only weakly bound to one another, so the modulus, and any slope per GPa, is rough.", "The remaining notes are on the crystal's structure and ground state.", "The gap in r²SCAN+rVV10 is typically 20 to 30% too narrow, by our tests."], "caution": "Some of these results are doubtful; see the notes after them.", "structure": {"cell": {"a": 7.393, "b": 8.484, "c": 11.646, "alpha": 98.88, "beta": 98.37, "gamma": 90.35}, "sites": [["Cd", "1a", 0, 0, 0], ["Cd", "1e", 0.5, 0.5, 0], ["H", "2i", -0.0156, 0.3198, 0.0475], ["H", "2i", 0.0393, 0.3865, 0.6384], ["H", "2i", 0.0252, 0.8164, 0.5468], ["H", "2i", 0.0255, 0.8075, 0.7939], ["H", "2i", 0.0953, 0.8897, 0.4248], ["H", "2i", 0.1222, 0.5432, 0.4696], ["H", "2i", 0.1524, 0.6932, 0.0701], ["H", "2i", 0.1551, 0.3313, 0.9084], ["H", "2i", 0.1734, 0.4714, 0.8414], ["H", "2i", 0.1951, 0.9226, 0.8086], ["H", "2i", 0.2588, 0.818, 0.5308], ["H", "2i", 0.2593, 0.1303, 0.666], ["H", "2i", 0.3475, 0.926, 0.2254], ["H", "2i", 0.4319, 0.0374, 0.5895], ["H", "2i", 0.4549, 0.2419, 0.6504], ["H", "2i", 0.4863, 0.1749, 0.852], ["C", "2i", 0.0968, 0.6346, 0.4133], ["C", "2i", 0.1204, 0.8001, 0.4829], ["C", "2i", 0.3968, 0.3376, 0.2684], ["C", "2i", 0.4063, 0.1256, 0.6636], ["C", "2i", 0.4937, 0.9133, 0.223], ["P", "2i", 0.227, 0.4854, 0.224], ["P", "2i", 0.4484, 0.1912, 0.1404], ["O", "2i", 0.0418, 0.4028, 0.1916], ["O", "2i", 0.0406, 0.7388, 0.0336], ["O", "2i", 0.0644, 0.9199, 0.8138], ["O", "2i", 0.2318, 0.6201, 0.334], ["O", "2i", 0.244, 0.3868, 0.8727], ["O", "2i", 0.2716, 0.1187, 0.0759], ["O", "2i", 0.3034, 0.5612, 0.1321], ["O", "2i", 0.4305, 0.9346, 0.7977], ["O", "2i", 0.4291, 0.7237, 0.9233], ["Cl", "2i", 0.3085, 0.2345, 0.3729], ["Cl", "2i", 0.394, 0.5599, 0.6625]], "relaxed_in": "r²SCAN+rVV10", "starting_structure": "a measured one from the Crystallography Open Database"}, "values": {"gap_slope_with_pressure_meV_per_GPa": -18.7, "gap_slope_with_log_volume_eV": 0.26, "least_direct_gap_slope_with_log_volume_eV": 0.38, "hydrostatic_bulk_modulus_GPa": 13.7}, "ground_state": {"method": "r²SCAN+rVV10", "program": "dft", "energy_above_hull_meV_per_atom": 158, "band_gap_eV": 4.99, "magnetic_order": "none"}, "notes_on_the_results": {"notes": ["With 2% less and more volume (steps of 0.02 in ln V), and the shape and atoms relaxed, the pressure changes by +0.30 and −0.25 GPa, which is a bulk modulus of 13.7 GPa. Each 1% of volume changes a by 0.28%, b by 0.08% and c by 0.60%, and the angles too.", "The r²SCAN+rVV10 gap changes by −4 meV when squeezed and by +6 meV when stretched, so dE/d ln V is 0.26 eV and dE/dP is −18.7 meV per GPa.", "The least direct gap changes by −7 meV when squeezed and by +8 meV when stretched, so its dE/d ln V is 0.38 eV and its dE/dP is −28.0 meV per GPa.", "A slope of under 1 eV in the volume is within the method's error, so even its sign is unsure."]}, "run_times": {"this_property": ["r²SCAN+rVV10 relaxation in a fixed cell, 11 runs (70 atoms, 60 k-points): from 31 s (1 step) to 99 s (10 steps) on 16 vCPUs (AMD EPYC), summing to 14 min.", "r²SCAN+rVV10 single point with band energies, 3 runs (70 atoms, 18 k-points, bands at 35 k-points): 14 to 23 s each on 16 vCPUs (AMD EPYC), summing to 53 s.", "Together these used 4.0 vCPU-hours."]}}